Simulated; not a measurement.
{"formula": "TaNiPd2", "space_group": "I4/mmm", "property": "electric field gradients and quadrupole couplings", "method": {"name": "r²SCAN", "program": "our DFT code", "known_error": "In our tests on 74 crystals, 83 quadrupole couplings of various elements lay typically 10% from the measured ones, and within 25% four times in five, though small ones can be far off."}, "notes": ["The gradients are for atoms at rest. Vzz is the tensor's principal value of largest size. A coupling is the size of eQVzz/h, for the isotope's tabulated quadrupole moment Q (Stone, IAEA, INDC(NDS)-0833, 2021).", "Spin–orbit coupling is left out, which can move the gradients at and beside Ta. In our tests it moved some heavy elements' by next to nothing, and Bi's in Bi₂Se₃ by over half.", "The gradient at Pd is what is left of large parts that cancel. In our repeats of gradients over 0.3 × 10²¹ V/m² that passed our other checks, our DFT code's and VASP's sizes differed by over a quarter at 3 of 36 sites of Pd and 12 of 55 of Pt.", "The gradient at Ni is less sure than the known error says. In our repeats of gradients over 0.3 × 10²¹ V/m² that passed our other checks, our DFT code's and VASP's sizes differed by over a quarter at 17 of 48 sites of Ni and 12 of 44 of Ir, against 4% of all others."], "caution": "Some of these results are doubtful; see the notes after them.", "structure": {"cell": {"a": 3.794, "c": 7.888}, "sites": [["Ta", "2a", 0, 0, 0], ["Ni", "2b", 0, 0, 0.5], ["Pd", "4d", 0, 0.5, 0.25]], "relaxed_in": "r²SCAN", "starting_structure": "a calculated one from the Open Quantum Materials Database"}, "values": {"sites": {"Ta": {"Vzz_1e21_V_per_m2": -7.05, "asymmetry": 0.0, "isotope": "181Ta", "quadrupole_coupling_size_MHz": 541, "highest_NQR_line_MHz": 116}, "Ni": {"Vzz_1e21_V_per_m2": -7.2, "asymmetry": 0.0, "Vzz_axis": "along c", "isotope": "61Ni", "quadrupole_coupling_size_MHz": 28.2, "highest_NQR_line_MHz": 14.1}, "Pd": {"Vzz_1e21_V_per_m2": 1.88, "asymmetry": 0.0, "isotope": "105Pd", "quadrupole_coupling_size_MHz": 30.0, "highest_NQR_line_MHz": 9.01}}}, "ground_state": {"method": "r²SCAN", "program": "our DFT code", "energy_above_hull_meV_per_atom": 42, "magnetic_order": "none"}, "notes_on_the_results": {"notes": ["By Löwdin's projections, Ni's d orbitals hold 8.87 electrons, and dxy + dx²−y² − (dxz + dyz)/2 − dz² is −0.14, with z along the axis of Vzz. These counts move charge from anions to cations, so they compare only between sites with like neighbours, and to about 0.03 electron. A positive imbalance makes Vzz more positive, but uneven p orbitals, which aren't counted, often outweigh it.", "At Ta and Pd, a coarser mesh of k-points may change the gradient by up to a quarter, or by 0.04 × 10²¹ V/m² where it is small."]}, "run_times": {"this_property": ["Our DFT code, r²SCAN single point with electric field gradients (4 atoms, 18,000 k-points): 11 s on 16 vCPUs (AMD EPYC).", "Our DFT code, r²SCAN single point with electric field gradients (4 atoms, 7,776 k-points): 22 s on 4 vCPUs (AMD EPYC).", "Our DFT code, r²SCAN single point (4 atoms, 3,888 k-points): 18 s on 4 vCPUs (AMD EPYC).", "Together these used 5.6 vCPU-minutes."]}}